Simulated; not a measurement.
{"material": "Mo₀.₅W₀.₅Te₂ on BiTeI", "family": "stacked monolayers of unlike semiconductors", "design": {"first": "BiTeI", "second": "Mo0.5W0.5Te2"}, "what": "The band offsets of one monolayer on another. The barrier for an electron is the second sheet's conduction edge less the first's, and for a hole the first's valence edge less the second's. Where a sheet's two faces are of different elements, the one named last faces the other sheet. A polar sheet's free structure may be given either way up. No sheet's stability was tested. Structures are Cartesian, in Å.", "method": "The programs are VASP 6.6.1 (our patched build r9) and our DFT code, both without spin polarisation. Each free sheet is relaxed in r²SCAN+rVV10 in VASP, within its structure type, after a rough relaxation in PBEsol. Its band edges against the vacuum are from HSE06 in VASP, plus a shift by spin–orbit coupling. Its r²SCAN edges, which are given for comparison, are also VASP's, without the coupling. For BiTeI, the spin–orbit shift is the difference between HSE06's bands with and without the coupling, in our DFT code. That sheet's bands are then interpolated onto a finer k-mesh, with the help of r²SCAN's bands with the coupling, also from our DFT code. The rise in the vacuum level across BiTeI is from HSE06 in VASP, plus what the coupling adds to it in our DFT code's HSE06. For Mo₀.₅W₀.₅Te₂, the spin–orbit shift is from r²SCAN in VASP. A slightly strained common cell gives the spacing, the binding and the dipole that joining makes, which is added to the offsets. The stack is relaxed in r²SCAN+rVV10 in VASP, with no dipole correction. Its binding and dipole are from single points in r²SCAN+rVV10 in our DFT code, with a dipole correction and without spin–orbit coupling. The common cell stands for a twisted or incommensurate stack, on which the spacing and binding depend. The sheets' mixing of states and screening of each other are left out, as are excitons, and an alloy is one ordered cell. The check against measurements used only VASP, with spin–orbit shifts from r²SCAN, so the steps in our DFT code are untested against measurement.", "check_against_measurements": {"summary": "No barrier for electrons was scored against a measurement in this family. Five between dichalcogenides of Mo, W or Pt were missed by 0.07 eV on average (Baranowski 2017, Li 2021, Catanzaro 2023, Zhao 2024, Zhang 2025). The one that was found for another sheet, from MoS₂ into BN, is converted from two measurements for holes that disagree (Xing 2020, Huberich 2026), and the calculation is 1.3 eV under their mean. The barrier for holes failed its check, mostly through doubtful measurements that it missed by up to 2.8 eV, as from WSe₂ into SnS₂ (Zribi 2019). It was 0.4 to 0.5 eV too small into BN from three dichalcogenides (Ulstrup 2019, Sushko 2020, Magorrian 2022), and 0.4 too large from MoSe₂ into PbI₂ (Xiao 2020). From WS₂ into GaS it is 0.97 eV, against 0.58 for stoichiometric GaS and 0.92 for a sulphur-poor film (Lu 2021). The least change below is a guess from those misses. No binding energy was checked.", "properties": {"barrier for electrons": {"bar": "unchecked", "least_change_taken_as_resolved": "0.6 eV"}}, "failed": {"barrier for holes": "an error in a change of 1.12 eV, against a bar of 0.35 and 1.07 for predicting no change, mostly through three doubtful measurements among nine"}}, "warnings": ["The telluride alloy is in its prismatic form. Grown crystals with over about 8% of W are distorted semimetals instead (Rhodes et al., arXiv:1610.02480)."], "caution": "Some of these results are doubtful; see the notes after them.", "first": {"name": "BiTeI", "formula": "BiTeI", "structure_type": "octahedra, like CdI₂", "edges_against_the_facing_vacuum_eV": {"r2SCAN": {"valence": -6.195, "conduction": -4.311}, "HSE06": {"valence": -6.44, "conduction": -4.316}, "HSE06_with_spin_orbit_shift": {"valence": -6.296, "conduction": -5.323}}, "edges_in_this_cell's_zone": ["0.24 Å⁻¹ from Γ", "0.07 Å⁻¹ from Γ"], "gap_eV": 0.974, "least_direct_gap_eV": 1.144, "vacuum_rise_from_far_to_facing_side_eV": 0.572, "before_relaxing": {"symbols": ["I", "Bi", "Te"], "cell": [[4.3043, 0.0, 0.0], [-2.15215, 3.727633, 0.0], [0.0, 0.0, 17.378938]], "positions": [[0.0, 2.485089, 7.0], [0.0, 0.0, 8.698362], [2.15215, 1.242544, 10.378938]]}, "relaxed": {"symbols": ["I", "Bi", "Te"], "cell": [[4.355657, 0.0, 0.0], [-2.177829, 3.77211, 0.0], [0.0, 0.0, 17.788384]], "positions": [[-0.0, 2.51474, 7.0], [-0.0, 0.0, 9.077752], [2.177829, 1.25737, 10.788384]]}}, "second": {"name": "Mo0.5W0.5Te2", "formula": "MoWTe4", "structure_type": "trigonal prisms, with the metals ordered in a 2×2 cell", "edges_against_the_facing_vacuum_eV": {"r2SCAN": {"valence": -4.936, "conduction": -3.776}, "HSE06": {"valence": -5.115, "conduction": -3.632}, "HSE06_with_spin_orbit_shift": {"valence": -4.917, "conduction": -3.631}}, "edges_in_this_cell's_zone": ["K", "K"], "gap_eV": 1.286, "least_direct_gap_eV": 1.286, "vacuum_rise_from_far_to_facing_side_eV": 0.0, "before_relaxing": {"symbols": ["Te", "Mo", "Te", "Te", "Mo", "Te", "Te", "W", "Te", "Te", "W", "Te"], "cell": [[7.1788, 0.0, 0.0], [-3.5894, 6.217023, 0.0], [0.0, 0.0, 17.58497]], "positions": [[0.0, 2.072341, 7.0], [0.0, 0.0, 8.792485], [0.0, 2.072341, 10.58497], [-1.7947, 5.180853, 7.0], [-1.7947, 3.108512, 8.792485], [-1.7947, 5.180853, 10.58497], [3.5894, 2.072341, 7.0], [3.5894, 0.0, 8.792485], [3.5894, 2.072341, 10.58497], [1.7947, 5.180853, 7.0], [1.7947, 3.108512, 8.792485], [1.7947, 5.180853, 10.58497]]}, "relaxed": {"symbols": ["Te", "Mo", "Te", "Te", "Mo", "Te", "Te", "W", "Te", "Te", "W", "Te"], "cell": [[7.086138, -5.8e-05, 0.0], [-3.543119, 6.136863, 0.0], [0.0, 0.0, 17.595592]], "positions": [[-0.000896, 2.045103, 7.0], [0.002971, 0.001715, 8.797796], [-0.000896, 2.045103, 10.595592], [-1.772456, 5.113535, 7.0], [-1.768588, 3.070147, 8.797796], [-1.772456, 5.113535, 10.595592], [3.544124, 2.046201, 7.002349], [-0.003405, 6.134897, 8.797796], [3.544124, 2.046201, 10.593243], [1.772564, 5.114632, 7.002349], [1.768154, 3.066465, 8.797796], [1.772564, 5.114632, 10.593243]]}}, "alignment": "type III, with the conduction edge of BiTeI 0.37 eV below the valence edge of Mo₀.₅W₀.₅Te₂", "barriers_from_first_into_second_eV": {"electron": 1.661, "hole": -1.349}, "stack": {"principal_strains": [[-0.0062, -0.0062], [0.0064, 0.0064]], "spacing_A": 3.784, "rigid_binding_meV_per_A2": 13.21, "rise_of_second_sheet_by_the_dipole_eV": -0.031, "before_relaxing": {"symbols": ["I", "Bi", "Te", "I", "Bi", "Te", "I", "Bi", "Te", "I", "Bi", "Te", "I", "Bi", "Te", "I", "Bi", "Te", "I", "Bi", "Te", "I", "Bi", "Te", "I", "Bi", "Te", "I", "Bi", "Te", "I", "Bi", "Te", "I", "Bi", "Te", "I", "Bi", "Te", "I", "Bi", "Te", "I", "Bi", "Te", "I", "Bi", "Te", "I", "Bi", "Te", "I", "Bi", "Te", "I", "Bi", "Te", "Te", "Mo", "Te", "Te", "Mo", "Te", "Te", "W", "Te", "Te", "W", "Te", "Te", "Mo", "Te", "Te", "Mo", "Te", "Te", "W", "Te", "Te", "W", "Te", "Te", "Mo", "Te", "Te", "Mo", "Te", "Te", "W", "Te", "Te", "W", "Te", "Te", "Mo", "Te", "Te", "Mo", "Te", "Te", "W", "Te", "Te", "W", "Te", "Te", "Mo", "Te", "Te", "Mo", "Te", "Te", "W", "Te", "Te", "W", "Te", "Te", "Mo", "Te", "Te", "Mo", "Te", "Te", "W", "Te", "Te", "W", "Te", "Te", "Mo", "Te", "Te", "Mo", "Te", "Te", "W", "Te", "Te", "W", "Te"], "cell": [[18.867352, 0.0, 0.0], [-9.433617, 16.339747, 0.0], [0.0, 0.0, 25.010976]], "positions": [[12.412737, 1.433311, 10.788384], [14.895284, 1.719973, 8.710632], [13.405763, 3.72661, 7.0], [11.916243, 5.733245, 10.788384], [14.39879, 6.019907, 8.710632], [12.909269, 8.026543, 7.0], [8.440669, 3.153285, 10.788384], [10.923216, 3.439947, 8.710632], [9.433695, 5.446583, 7.0], [4.965095, 0.573325, 10.788384], [7.447642, 0.859987, 8.710632], [5.958121, 2.866623, 7.0], [7.944175, 7.453218, 10.788384], [10.426722, 7.73988, 8.710632], [8.937201, 9.746516, 7.0], [4.468601, 4.873258, 10.788384], [6.951148, 5.15992, 8.710632], [5.461627, 7.166556, 7.0], [0.993027, 2.293298, 10.788384], [3.475574, 2.57996, 8.710632], [1.986053, 4.586596, 7.0], [6.951187, 16.053085, 10.788384], [0.0, 0.0, 8.710632], [17.377831, 2.006636, 7.0], [7.447681, 11.753151, 10.788384], [9.930228, 12.039813, 8.710632], [8.440708, 14.04645, 7.0], [3.972107, 9.173191, 10.788384], [6.454654, 9.459853, 8.710632], [4.965134, 11.46649, 7.0], [0.496533, 6.593231, 10.788384], [2.97908, 6.879893, 8.710632], [1.48956, 8.88653, 7.0], [15.888311, 4.013271, 10.788384], [-0.496494, 4.299933, 8.710632], [-1.986015, 6.30657, 7.0], [3.475613, 13.473125, 10.788384], [5.95816, 13.759787, 8.710632], [4.46864, 15.766423, 7.0], [3.9e-05, 10.893165, 10.788384], [2.482586, 11.179827, 8.710632], [0.993066, 13.186463, 7.0], [-3.475535, 8.313205, 10.788384], [-0.992988, 8.599867, 8.710632], [-2.482508, 10.606503, 7.0], [-0.496455, 15.193098, 10.788384], [1.986092, 15.47976, 8.710632], [9.930189, 1.14665, 7.0], [-3.972029, 12.613138, 10.788384], [-1.489482, 12.8998, 8.710632], [-2.979002, 14.906436, 7.0], [11.419749, 10.033178, 10.788384], [-4.965056, 10.31984, 8.710632], [-6.454576, 12.326476, 7.0], [-7.944097, 14.333111, 10.788384], [-5.461549, 14.619773, 8.710632], [2.482547, 0.286663, 7.0], [12.440027, 3.28214, 18.010976], [13.783307, 4.839152, 16.21318], [12.440027, 3.28214, 14.415384], [2.332563, 16.120512, 18.010976], [13.109459, 1.337777, 16.21318], [2.332563, 16.120512, 14.415384], [9.742473, 5.616818, 18.008627], [0.313887, 16.50901, 16.21318], [9.742473, 5.616818, 14.417733], [9.068627, 2.115443, 18.008627], [10.421352, 3.670638, 16.21318], [9.068627, 2.115443, 14.417733], [7.049372, 7.950639, 18.010976], [8.392651, 9.507651, 16.21318], [7.049372, 7.950639, 14.415384], [6.375525, 4.449264, 18.010976], [7.718804, 6.006276, 16.21318], [6.375525, 4.449264, 14.415384], [4.351817, 10.285317, 18.008627], [4.356849, 4.837762, 16.21318], [4.351817, 10.285317, 14.417733], [3.677972, 6.783942, 18.008627], [5.030696, 8.339137, 16.21318], [3.677972, 6.783942, 14.417733], [5.701679, 0.947891, 18.010976], [7.044958, 2.504902, 16.21318], [5.701679, 0.947891, 14.415384], [-4.405785, 13.786262, 18.010976], [-3.062506, 15.343275, 16.21318], [-4.405785, 13.786262, 14.415384], [3.004124, 3.282568, 18.008627], [-6.424461, 14.17476, 16.21318], [3.004124, 3.282568, 14.417733], [-7.103339, 16.120941, 18.008627], [3.683003, 1.336388, 16.21318], [-7.103339, 16.120941, 14.417733], [1.658716, 12.619138, 18.010976], [3.001996, 14.17615, 16.21318], [1.658716, 12.619138, 14.415384], [0.98487, 9.117763, 18.010976], [2.328149, 10.674776, 16.21318], [0.98487, 9.117763, 14.415384], [-1.038838, 14.953816, 18.008627], [-1.033806, 9.506261, 16.21318], [-1.038838, 14.953816, 14.417733], [-1.712684, 11.452442, 18.008627], [-0.359959, 13.007636, 16.21318], [-1.712684, 11.452442, 14.417733], [0.311023, 5.61639, 18.010976], [1.654303, 7.173401, 16.21318], [0.311023, 5.61639, 14.415384], [-0.362823, 2.115015, 18.010976], [0.980456, 3.672027, 16.21318], [-0.362823, 2.115015, 14.415384], [-2.386531, 7.951067, 18.008627], [16.485853, 2.503513, 16.21318], [-2.386531, 7.951067, 14.417733], [15.806975, 4.449693, 18.008627], [-1.707652, 6.004887, 16.21318], [15.806975, 4.449693, 14.417733], [8.397065, 14.953388, 18.010976], [19.173962, 0.170653, 16.21318], [8.397065, 14.953388, 14.415384], [7.723218, 11.452013, 18.010976], [9.066497, 13.009025, 16.21318], [7.723218, 11.452013, 14.415384], [15.133128, 0.948319, 18.008627], [5.704542, 11.840511, 16.21318], [15.133128, 0.948319, 14.417733], [5.025665, 13.786691, 18.008627], [6.378389, 15.341885, 16.21318], [5.025665, 13.786691, 14.417733], [-5.079632, 10.284889, 18.010976], [-3.736352, 11.8419, 16.21318], [-5.079632, 10.284889, 14.415384], [13.113873, 6.783514, 18.010976], [14.457152, 8.340526, 16.21318], [13.113873, 6.783514, 14.415384], [11.090166, 12.619566, 18.008627], [11.095197, 7.172012, 16.21318], [11.090166, 12.619566, 14.417733], [10.41632, 9.118192, 18.008627], [11.769045, 10.673386, 16.21318], [10.41632, 9.118192, 14.417733]]}, "relaxed": {"symbols": ["I", "Bi", "Te", "I", "Bi", "Te", "I", "Bi", "Te", "I", "Bi", "Te", "I", "Bi", "Te", "I", "Bi", "Te", "I", "Bi", "Te", "I", "Bi", "Te", "I", "Bi", "Te", "I", "Bi", "Te", "I", "Bi", "Te", "I", "Bi", "Te", "I", "Bi", "Te", "I", "Bi", "Te", "I", "Bi", "Te", "I", "Bi", "Te", "I", "Bi", "Te", "I", "Bi", "Te", "I", "Bi", "Te", "Te", "Mo", "Te", "Te", "Mo", "Te", "Te", "W", "Te", "Te", "W", "Te", "Te", "Mo", "Te", "Te", "Mo", "Te", "Te", "W", "Te", "Te", "W", "Te", "Te", "Mo", "Te", "Te", "Mo", "Te", "Te", "W", "Te", "Te", "W", "Te", "Te", "Mo", "Te", "Te", "Mo", "Te", "Te", "W", "Te", "Te", "W", "Te", "Te", "Mo", "Te", "Te", "Mo", "Te", "Te", "W", "Te", "Te", "W", "Te", "Te", "Mo", "Te", "Te", "Mo", "Te", "Te", "W", "Te", "Te", "W", "Te", "Te", "Mo", "Te", "Te", "Mo", "Te", "Te", "W", "Te", "Te", "W", "Te"], "cell": [[18.867352, 0.0, 0.0], [-9.433617, 16.339747, 0.0], [0.0, 0.0, 25.175674]], "positions": [[12.414073, 1.43305, 10.815426], [14.895688, 1.719756, 8.722542], [13.404691, 3.726706, 7.001465], [11.914238, 5.73027, 10.815497], [14.396946, 6.021814, 8.719813], [12.909961, 8.025573, 7.001018], [8.436545, 3.15928, 10.811282], [10.924918, 3.44199, 8.722398], [9.434212, 5.447026, 7.00171], [4.958071, 0.569217, 10.805647], [7.448924, 0.86053, 8.718194], [5.959042, 2.867029, 7.000932], [7.951244, 7.450057, 10.808462], [10.424487, 7.738118, 8.721909], [8.937396, 9.746216, 7.001532], [4.467659, 4.873412, 10.816904], [6.952637, 5.157857, 8.722942], [5.461386, 7.16724, 7.000933], [0.998882, 2.29435, 10.813018], [3.473256, 2.579939, 8.723208], [1.98606, 4.586061, 7.000601], [6.950871, 16.052732, 10.815218], [0.000486, -0.001503, 8.722235], [17.378529, 2.007254, 7.001872], [7.443704, 11.757217, 10.800249], [9.932318, 12.040925, 8.720661], [8.440742, 14.047383, 7.001897], [3.970753, 9.166055, 10.810606], [6.453939, 9.460024, 8.718349], [4.965064, 11.46606, 7.001788], [0.497542, 6.600973, 10.80799], [2.979943, 6.881851, 8.723612], [1.488473, 8.886727, 7.001864], [15.889884, 4.007466, 10.800449], [-0.496432, 4.298629, 8.719015], [-1.985696, 6.306978, 7.001945], [3.473127, 13.473259, 10.814421], [5.958788, 13.75988, 8.721973], [4.468802, 15.766687, 7.0], [0.001864, 10.893808, 10.81651], [2.480599, 11.18118, 8.722142], [0.994019, 13.185614, 7.001742], [-3.483254, 8.314986, 10.810123], [-0.989881, 8.599596, 8.721397], [-2.481735, 10.608032, 7.001034], [-0.490063, 15.196926, 10.802264], [1.98546, 15.479699, 8.723049], [9.929472, 1.146749, 7.001607], [-3.969505, 12.606689, 10.811587], [-1.490037, 12.89683, 8.720553], [-2.97899, 14.906381, 7.001774], [11.424457, 10.037894, 10.813065], [-4.964729, 10.319835, 8.724657], [-6.455641, 12.326374, 7.000685], [-7.945372, 14.334717, 10.815778], [-5.462459, 14.622387, 8.721451], [2.482721, 0.285922, 7.002081], [12.439321, 3.281664, 18.172483], [13.780256, 4.840784, 16.385625], [12.440543, 3.284635, 14.588977], [2.333535, 16.119937, 18.172343], [13.107535, 1.338014, 16.380781], [2.331082, 16.116669, 14.588583], [9.742652, 5.616465, 18.168888], [9.749614, 0.167269, 16.385564], [9.74098, 5.616376, 14.589692], [9.069746, 2.11556, 18.170561], [10.422114, 3.671194, 16.381057], [9.071463, 2.11002, 14.599042], [7.048233, 7.949671, 18.174164], [8.392257, 9.505683, 16.388911], [7.043784, 7.954031, 14.599228], [6.375005, 4.450147, 18.172259], [7.718152, 6.00609, 16.382264], [6.377427, 4.449688, 14.58792], [4.351077, 10.285366, 18.170827], [4.357254, 4.837692, 16.379125], [4.353965, 10.291158, 14.59962], [3.677772, 6.782986, 18.168931], [5.027669, 8.339264, 16.383841], [3.676566, 6.784744, 14.590019], [5.701223, 0.94915, 18.174695], [7.04655, 2.507349, 16.385509], [5.707531, 0.950783, 14.60251], [-4.407317, 13.785509, 18.173543], [-3.064799, 15.343936, 16.389518], [-4.407878, 13.792016, 14.595618], [3.005091, 3.282542, 18.168942], [-6.426328, 14.175285, 16.38145], [3.004765, 3.2816, 14.590185], [-7.103393, 16.120806, 18.169114], [3.682642, 1.336958, 16.382175], [-7.102048, 16.123176, 14.590613], [1.659132, 12.619023, 18.172269], [3.00199, 14.175399, 16.381015], [1.65711, 12.619243, 14.588056], [0.985013, 9.11775, 18.172183], [2.32655, 10.675376, 16.38189], [0.986198, 9.115937, 14.587488], [-1.03823, 14.952711, 18.172267], [-1.031573, 9.507522, 16.381658], [-1.043866, 14.951919, 14.608307], [-1.713163, 11.45195, 18.169424], [-0.359506, 13.004559, 16.383615], [-1.715986, 11.453314, 14.592192], [0.312402, 5.615862, 18.174326], [1.654068, 7.173307, 16.382276], [0.309766, 5.609975, 14.599715], [-0.36281, 2.11416, 18.173298], [0.980636, 3.669231, 16.384224], [-0.368616, 2.114597, 14.594129], [-2.386127, 7.952269, 18.170771], [16.484496, 2.501789, 16.385302], [-2.3809, 7.949036, 14.599906], [15.806392, 4.449283, 18.172614], [-1.705504, 6.005263, 16.388954], [15.805852, 4.453549, 14.60991], [8.396982, 14.95408, 18.172473], [0.306257, 0.17025, 16.381516], [8.399062, 14.951255, 14.589137], [7.723692, 11.452415, 18.175674], [9.068103, 13.010207, 16.385306], [7.72593, 11.449237, 14.607956], [15.132275, 0.947624, 18.169289], [5.704905, 11.84236, 16.386504], [15.130246, 0.951274, 14.591894], [5.025926, 13.787854, 18.169558], [6.379846, 15.343237, 16.380629], [5.030655, 13.787547, 14.593544], [-5.079756, 10.285115, 18.171646], [-3.738155, 11.842388, 16.381591], [-5.079116, 10.285137, 14.585356], [13.113638, 6.784459, 18.172821], [-4.409746, 8.342175, 16.382416], [13.117619, 6.786735, 14.591262], [11.091079, 12.618764, 18.169511], [11.095591, 7.169952, 16.380994], [11.090223, 12.615663, 14.592671], [10.417755, 9.117165, 18.170229], [11.769822, 10.671402, 16.38063], [10.412099, 9.114472, 14.596924]]}}, "notes_on_the_results": {"warnings": ["Whatever its alignment is said to be, the junction has next to no gap, by HSE06's or r²SCAN's edges or at the k-points of the strained stack. Electrons can then cross between the sheets, which the stack's coarse k-mesh counts badly, so the dipole, the barriers and the type of alignment are unreliable."]}, "run_times": ["HSE06 bands of a free sheet in our DFT code, on 12×12 k-points (3 atoms): 35 s on 16 vCPUs (Intel Xeon).", "HSE06 bands of a free sheet with spin–orbit coupling in our DFT code, on 12×12 k-points (3 atoms): 598 s on 16 vCPUs (Intel Xeon).", "r²SCAN bands of a free sheet with spin–orbit coupling in our DFT code, on 24×24 k-points (3 atoms): 79 s on 16 vCPUs (Intel Xeon).", "single point in r²SCAN+rVV10, in our DFT code, 2 runs (84 to 141 atoms): 124 to 158 s each on 32 vCPUs (Intel Xeon).", "single point in r²SCAN+rVV10, in our DFT code (57 atoms): 77 s on 16 vCPUs (AMD EPYC)."]}